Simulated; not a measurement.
{"formula": "Sc6TeO12", "space_group": "R-3", "property": "relaxed structure and formation energy", "method": {"name": "r²SCAN", "program": "dft", "known_error": "On oxides and halides in our tests, it missed measured formation enthalpies by 0.07 eV per atom and volumes by 1% on average. Its competing phases and elements may have used any of our builds. Put on one zero, their energies agreed within 0.13 meV per atom in nine of ten, but about one magnetic run in fifty ended in another state."}, "notes": ["A learned potential took the relaxation's first steps, and DFT finished it. No distortion of lower symmetry was looked for, except any that an order of spins or orbitals brings, so the crystal may be unstable against one.", "The values with spin–orbit coupling rest on a further run, with no atom moved. All the others leave it out.", "The hull is built from a list of measured and predicted phases of these elements, in the same method. Most of those were relaxed by a learned potential and then loosely by DFT, which in a few left the potential's cell as it was.", "In our tests the cohesive energies of 22 transition metals missed by 0.4 eV per atom on average, and a compound carries its elements' errors in proportion.", "A label such as O1 counts that element's sites, in the structure's order.", "The formation energy is relative to hcp Sc (ferromagnetic in r²SCAN, unlike the real metal; the moments lower that metal by about 40 meV per Sc atom), trigonal Te and O₂ molecules.", "Our list of phases has no other structure of this formula, so none was compared.", "The gap in r²SCAN is typically 20 to 30% too narrow, by our tests."], "structure": {"cell": {"a": 9.253, "c": 8.734}, "sites": [["Sc", "18f", 0.0342, 0.2491, 0.64], ["Te", "3a", 0, 0, 0], ["O", "18f", 0.0252, 0.2182, 0.3959], ["O", "18f", 0.0286, 0.1881, 0.8821]], "relaxed_in": "r²SCAN", "before_relaxation": {"source": "a calculated one from the Materials Cloud three-dimensional crystals database, as copied in the data set Massive Atomic Diversity", "space_group": "R-3", "cell": {"a": 9.26, "c": 8.743}, "sites": [["Sc", "18f", 0.0331, 0.2483, 0.6385], ["Te", "3a", 0, 0, 0], ["O", "18f", 0.0253, 0.2174, 0.3955], ["O", "18f", 0.0294, 0.194, 0.8803]]}}, "values": {"formation_energy_eV_per_atom": -3.33, "energy_above_hull_meV_per_atom": 0, "cohesive_energy_eV_per_atom": 6.52, "band_gap_eV": 4.31, "gap_is_direct": true, "least_direct_gap_eV": 4.31, "density_g_per_cm3": 4.53, "volume_Å3_per_atom": 11.36, "magnetic_order": "none", "formation_energy_with_spin_orbit_eV_per_atom": -3.327, "band_gap_with_spin_orbit_eV": 4.31, "least_direct_gap_with_spin_orbit_eV": 4.31, "dimensions_of_bonding": 3, "is_polar": false, "nearest_neighbours_Å": {"Te–O": 1.92, "Sc–O": 2.04}, "neighbours": {"Sc": "7 O (6 at 2.04 to 2.22 and 1 at 2.66 Å)", "Te": "6 O at 1.92 Å [TeO₆ octahedron, angles 86 to 94°]", "O1": "4 Sc at 2.04 to 2.15 Å", "O2": "1 Te at 1.92 Å and 3 Sc (1 at 2.18, 1 at 2.22 and 1 at 2.66 Å)"}, "shortest_distances_of_other_pairs_Å": {"Sc–Sc": 3.27}, "lowest_mixture_of_other_formulas": [{"formula": "Sc2O3", "space_group": "Ia-3", "share_of_atoms": 0.526, "formation_energy_eV_per_atom": -3.857, "structure_is_from": "the Materials Project"}, {"formula": "Sc2TeO6", "space_group": "P321", "share_of_atoms": 0.474, "formation_energy_eV_per_atom": -2.696, "structure_is_from": "the Materials Project"}], "energy_above_that_mixture_meV_per_atom": -23}, "notes_on_the_results": {"notes": ["Through its 7 O, Sc shares edges with 8 Sc and 1 Te, and corners with 2 Sc and 1 Te. Through its 6 O, Te shares edges with 6 Sc, and corners with 6 Sc.", "The relaxed crystal is itself among the listed phases, one built by analogy with a form of Y₆TeO₁₂.", "No moments survive from a start with parallel spins.", "The band gap is direct, at Γ."]}, "run_times": {"relaxation_and_ground_state": ["r²SCAN single point, 3 runs (19 atoms): from 8 s (54 k-points) to 12 s (54 k-points, spin-polarised) on 4 vCPUs (AMD EPYC), summing to 30 s.", "r²SCAN relaxation (19 atoms, 54 k-points, 5 steps): 7 s on 16 vCPUs (AMD EPYC).", "r²SCAN single point with band energies (19 atoms, 54 k-points, bands at 70 k-points): 10 s on 16 vCPUs (AMD EPYC).", "r²SCAN single point with band energies (19 atoms, 54 k-points, bands at 19 k-points): 11 s on 4 vCPUs (AMD EPYC).", "r²SCAN+SOC single point with band energies (19 atoms, 54 k-points, bands at 10 k-points): 13 s on 16 vCPUs (AMD EPYC).", "Together these used 11 vCPU-minutes."]}}